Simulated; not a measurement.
{"formula": "RbNaPaBr6", "space_group": "P-31c", "property": "electric field gradients and quadrupole couplings", "method": {"name": "r²SCAN+rVV10", "program": "dft", "known_error": "In our tests on 74 crystals, none a known magnet or with a U, 83 quadrupole couplings lay typically 10% from the measured ones, but small ones can be far off, and in four salts with nearly degenerate d orbitals Fe's Mössbauer splittings were mostly 1.6 to 3 times too large."}, "notes": ["The gradients are for atoms at rest. Vzz is the tensor's principal value of largest size. A coupling is the size of eQVzz/h, for the isotope's tabulated quadrupole moment Q (Stone, IAEA, INDC(NDS)-0833, 2021).", "Spin–orbit coupling is left out, which can move the gradients at and beside Pa. In our tests it moved some heavy elements' by next to nothing, and Bi's in Bi₂Se₃ by over half.", "The gradients are those of the magnetic state, whose order, uneven filling of the orbitals or slight distortion can give a site a gradient or an asymmetry that the structure's symmetry forbids. Where it makes a site's atoms differ, the largest is given. An NQR line leaves out the hyperfine field of that order, which would split it.", "The remaining notes are on the crystal's structure and ground state.", "Few compounds of Pa have been made, so a missing competing phase is likelier than usual.", "A partly filled 5f shell has several states in r²SCAN, and a calculation can end in one that is up to 0.1 eV per atom above the lowest, with another gap and another ranking of the magnetic orders.", "r²SCAN puts the filled 5f levels of protactinium too high and the empty ones too low, so the real gap may be much wider than r²SCAN's, as it was by 1.5 to 2 eV in our tests of three dioxides.", "With spin–orbit coupling a gap in r²SCAN+rVV10 is usually too narrow, so it needn't be nearer the real one than the gap without.", "r²SCAN+rVV10 can choose the wrong magnetic order, or give one to a crystal that really has none."], "caution": "The crystal's structure or ground state is in some doubt; see the notes after the results.", "values": {"sites": {"Rb": {"Vzz_1e21_V_per_m2": 0.0}, "Na": {"Vzz_1e21_V_per_m2": 0.041, "asymmetry": 0.0, "isotope": "23Na", "quadrupole_coupling_size_MHz": 0.102, "highest_NQR_line_MHz": 0.051}, "Pa": {"Vzz_1e21_V_per_m2": null}, "Br": {"Vzz_1e21_V_per_m2": 7.48, "asymmetry": 0.42, "Vzz_axis": "towards a neighbouring Pa", "isotope": "79Br", "quadrupole_coupling_size_MHz": 55.8, "highest_NQR_line_MHz": 28.7}}}, "structure": {"cell": {"a": 7.472, "c": 14.128}, "sites": [["Rb", "2b", 0, 0, 0], ["Na", "2c", "1/3", "2/3", 0.25], ["Pa", "2d", "2/3", "1/3", 0.25], ["Br", "12i", 0.0131, 0.378, 0.6343]], "relaxed_in": "r²SCAN+rVV10", "starting_structure": "a calculated one from the Alexandria database"}, "ground_state": {"method": "r²SCAN+rVV10", "program": "dft", "energy_above_hull_meV_per_atom": 25, "magnetic_order": "ferromagnetic", "kind_of_order_is_decided_in_this_method": false}, "notes_on_the_results": {"notes": ["In 10²¹ V/m², Vzz comes out as −2.06 (asymmetry 0.00) at Pa. That isn't given as a value, since the f shell may be partly filled, and this calculation can't be relied on for which of its orbitals are filled.", "By Löwdin's projections, Br's p orbital along the axis of Vzz holds 1.74 electrons, and the two across it 1.85 each on average. These counts move charge from anions to cations, so they compare only between sites with like neighbours, and to about 0.03 electron. In our tests an imbalance of under 0.2 electron followed the gradient poorly.", "At Rb, Vzz is under 0.005 in size, and is counted as zero.", "The remaining notes are on the crystal's structure and ground state.", "The ground state's moments on protactinium are the spins alone, without the orbital moments that spin–orbit coupling brings. The real moments on protactinium, and their order, may be quite different, or they may vanish.", "The magnetic order is undecided, since the lowest states are too close to rank with confidence. The spins lie 7.5 Å or more apart and hardly couple, so they would be paramagnetic at all but the lowest temperatures."]}, "run_times": {"this_property": ["r²SCAN+rVV10 single point with electric field gradients (18 atoms, 75 k-points, spin-polarised): 52 s on 16 vCPUs (Intel Xeon).", "r²SCAN+rVV10 single point (18 atoms, 75 k-points, spin-polarised): 27 s on 16 vCPUs (AMD EPYC).", "Together these used 21 vCPU-minutes."]}}